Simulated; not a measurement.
{"formula": "Mn2CoAl3", "space_group": "P4/mmm", "property": "magnetocrystalline anisotropy and orbital moments", "method": {"name": "r²SCAN with spin–orbit coupling, in the projected form, by second variation, summed by tetrahedra", "program": "dft", "known_error": "On 20 ferromagnetic metals in our tests, given their measured structures and orders, it had the measured easy direction for 16 and the anisotropy constant within a factor of two for 10, but another order can reverse its sign. r²SCAN has no unique form for spins that can tilt. On 60 random magnets with small cells, in the DFT code but with smearing, older PAW data and coarser k-meshes, the spin–orbit part in its multicollinear form, which we trust less, differed from the projected form's by a median of 21%, and had the other sign for 6. In the projected form, second variation came within 10% of self-consistent runs for 56 of the 58 of those that had both."}, "notes": ["The anisotropy is for 0 K, and includes the dipolar energy. We haven't tested the orbital moments against measurements.", "An element's sites are numbered as they come in the structure.", "The remaining notes are on the crystal's structure and ground state.", "r²SCAN puts the magnetic metals Cr, Fe and Co too low in energy beside many of their compounds, so one that has been made can seem unstable, most of all where that element is among its competing phases.", "r²SCAN can give a metal moments that are too large, or that the real one lacks, and can choose the wrong order.", "r²SCAN's large moments on Mn made several metals' volumes over 5% too large in our tests."], "values": {"anisotropy_constant_MJ_per_m3": 0.046, "anisotropy_energy_meV_per_magnetic_atom": 0.011, "easy_axis": "c", "direction_is_clear_of_the_k_point_error": true, "orbital_moments_μB": {"spins along c": {"Mn": 0.018, "Co": 0.01}, "spins along a": {"Mn": 0.012, "Co": 0.016}}}, "structure": {"cell": {"a": 2.798, "c": 9.961}, "sites": [["Mn", "2g", 0, 0, 0.3206], ["Co", "1a", 0, 0, 0], ["Al", "1d", 0.5, 0.5, 0.5], ["Al", "2h", 0.5, 0.5, 0.1431]], "relaxed_in": "r²SCAN", "starting_structure": "a calculated one from the Alexandria database"}, "ground_state": {"method": "r²SCAN", "program": "dft", "energy_above_hull_meV_per_atom": 14, "magnetic_order": "antiferromagnetic"}, "notes_on_the_results": {"notes": ["In the calculated order, spins are parallel out to 2.80 Å, and opposed in all of the Mn–Mn pairs at 3.57 Å and in none at 3.96 Å. The real crystal's pattern can be another.", "Spin–orbit coupling is added to the collinear state by second variation. In r²SCAN the spin moments within atomic spheres are Mn ±3.12, Co ±0.48, Al2 ±0.04 μB. The magnetic atoms are taken to be those of Mn.", "The easy axis is c. Spins at right angles to it, along a, cost 0.0112 meV per magnetic atom more, so K = 0.046 MJ/m³, to within about 0.003 from the k-points and how they are summed.", "In meV per magnetic atom, the energy along a less that along c is made of +0.165 from spin–orbit coupling in second variation with smearing, +0.001 from removing the smearing and −0.155 from the dipolar fields between the atoms (without a sample's shape). Half the change in each element's spin–orbit energy is Mn +0.193, Co −0.031, Al +0.003. That splits what two elements cause together equally between them, and would add up to the first part if second order were exact.", "Orbital moments are means over a site's atoms, projected on orthogonalised (Löwdin) atomic orbitals, in second variation, and positive where parallel to the atom's spin.", "The dipolar part is summed over the spin density of the run without spin–orbit coupling. It leaves out each atom's field on itself, taking an atom to be all the points that lie nearest to it. With touching spheres as the atoms, it would be −0.153 meV per magnetic atom, in place of −0.155.", "In its projected form, r²SCAN sees the spin density only along the direction that is being tested, so a tilt of the spins away from that direction has no exchange field.", "The finest k-mesh has 1,936 points. The directions' energies are summed on it by tetrahedra, which have no smearing but converge more slowly with the k-mesh. The density, the spin and orbital moments and the elements' shares have a Gaussian smearing of 0.1 eV. The PAW data and the cutoff, of 561 eV, are the defaults of the DFT code."]}, "run_times": {"this_property": ["r²SCAN single point (12 atoms, 242 k-points, spin-polarised): 12 s on 4 vCPUs (Intel Xeon).", "NumPy and SciPy, dipolar sum over the spin density: 4 s on 4 vCPUs (Intel Xeon).", "r²SCAN single point with force-theorem magnetic anisotropy, continued from the converged state, 2 runs (12 atoms, 242 k-points, spin-polarised): 44 s and 2.1 min (1,936-point k-mesh for the non-self-consistent bands) on 4 vCPUs (Intel Xeon).", "Together these used 12 vCPU-minutes."]}}